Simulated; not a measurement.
{"formula": "V3MnRu4", "space_group": "Pmmm", "property": "magnetocrystalline anisotropy and orbital moments", "method": {"name": "r²SCAN with spin–orbit coupling, in the projected form, by second variation, summed by tetrahedra", "program": "dft", "known_error": "On 20 ferromagnetic metals in our tests, given their measured structures and orders, it had the measured easy direction for 16 and the anisotropy constant within a factor of two for 10, but another order can reverse its sign. r²SCAN has no unique form for spins that can tilt. On 60 random magnets with small cells, in the DFT code but with smearing, older PAW data and coarser k-meshes, the spin–orbit part in its multicollinear form, which we trust less, differed from the projected form's by a median of 21%, and had the other sign for 6. In the projected form, second variation came within 10% of self-consistent runs for 56 of the 58 of those that had both."}, "notes": ["The anisotropy is for 0 K, and includes the dipolar energy. We haven't tested the orbital moments against measurements.", "The remaining notes are on the crystal's structure and ground state.", "r²SCAN can give a metal moments that are too large, or that the real one lacks, and can choose the wrong order."], "values": {"anisotropy_constant_MJ_per_m3": 0.036, "anisotropy_energy_meV_per_magnetic_atom": 0.024, "easy_axis": "a", "hard_axis": "b", "direction_is_clear_of_the_k_point_error": true, "orbital_moments_μB": {"spins along a": {"Mn": 0.019}, "spins along c": {"Mn": 0.018}}}, "structure": {"cell": {"a": 2.987, "b": 4.26, "c": 8.445}, "sites": [["V", "1a", 0, 0, 0], ["V", "2r", 0, 0.5, 0.2591], ["Mn", "1c", 0, 0, 0.5], ["Ru", "1f", 0.5, 0.5, 0], ["Ru", "1h", 0.5, 0.5, 0.5], ["Ru", "2s", 0.5, 0, 0.2373]], "relaxed_in": "r²SCAN", "starting_structure": "a calculated one from the Alexandria database"}, "ground_state": {"method": "r²SCAN", "program": "dft", "energy_above_hull_meV_per_atom": 26, "magnetic_order": "antiferromagnetic"}, "notes_on_the_results": {"notes": ["In the calculated order, spins are opposed in all of the Mn–Mn pairs at 2.99 Å and in all at 4.26 Å. The real crystal's pattern can be another.", "Spin–orbit coupling is added to the collinear state by second variation. In r²SCAN the spin moments within atomic spheres are Mn ±3.75 μB.", "The easiest direction is a. Spins along c cost 0.0241 meV per magnetic atom more, and along b, the hardest, 0.0650. The barrier between the first two is K = 0.0359 MJ/m³, to within about 0.0101 from the k-points and how they are summed.", "In meV per magnetic atom, the energy along c less that along a is made of +0.085 from spin–orbit coupling in second variation with smearing, +0.010 from removing the smearing and −0.071 from the dipolar fields between the atoms (without a sample's shape). Half the change in each element's spin–orbit energy is V −0.040, Mn +0.061, Ru +0.068. That splits what two elements cause together equally between them, and would add up to the first part if second order were exact.", "Orbital moments are means over a site's atoms, projected on orthogonalised (Löwdin) atomic orbitals, in second variation, and positive where parallel to the atom's spin.", "The dipolar part is summed over the spin density of the run without spin–orbit coupling. It leaves out each atom's field on itself, taking an atom to be all the points that lie nearest to it. With touching spheres as the atoms, it would be −0.069 meV per magnetic atom, in place of −0.071.", "In its projected form, r²SCAN sees the spin density only along the direction that is being tested, so a tilt of the spins away from that direction has no exchange field.", "The finest k-mesh has 1,512 points. The directions' energies are summed on it by tetrahedra, which have no smearing but converge more slowly with the k-mesh. The density, the spin and orbital moments and the elements' shares have a Gaussian smearing of 0.1 eV. The PAW data and the cutoff, of 528 eV, are the defaults of the DFT code.", "The remaining notes are on the crystal's structure and ground state.", "The crystal lies 26 meV per atom above another structure of this formula, one built by analogy with a form of V₃Ru₄Si, in space group R-3m."]}, "run_times": {"this_property": ["r²SCAN single point (16 atoms, 189 k-points, spin-polarised): 3.1 min on 8 vCPUs (Intel Xeon).", "NumPy and SciPy, dipolar sum over the spin density: 36 s on 8 vCPUs (Intel Xeon).", "r²SCAN single point with force-theorem magnetic anisotropy, continued from the converged state (16 atoms, 189 k-points, 1,512-point k-mesh for the non-self-consistent bands, spin-polarised): 25 min on 8 vCPUs (Intel Xeon).", "Together these used 3.8 vCPU-hours."]}}